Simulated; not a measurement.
{"step": "CH4* → CH3* + H*", "covered_by": "CH3*, 6 in the cell, or 4.8 a nm²", "face": "tetragonal WSi₂(112)", "about": "Part of a network of reactions for the thermal atomic layer deposition of WSi2 on itself. The slab was cut from the crystal at rev-vdW-DF2's lattice (a = 3.226, c = 7.858 Å), and is 8.4 Å thick, with its lowest 57% of atoms held and Si outermost. In rev-vdW-DF2 it had the lowest surface energy of 19 endings of 9 low-index faces that aren't polar, each in its smallest cell, at chemical potentials midway between those of the film's equilibria with its two neighbouring solids. In rev-vdW-DF2's tests of this slab with Cl, CO and an adatom, a finer k-mesh than the energies' moved an energy of adsorption by up to 0.005 eV (0.3%), a wider cell (where the site was the same) by 0.04 eV (2.4%), and more held layers by 0.09 eV (5.5%), where the percentages are of those energies' mean size. Its outer atoms shift off their symmetric places, in patterns that lie within 0.02 eV a cell of one another. The film is taken to be this form of the crystal, though it may grow in another, or be amorphous.", "method": "Plane-wave PAW DFT in our DFT code. rev-vdW-DF2 made the structures and vibrations, from starts that learned potentials proposed, and r²SCAN+rVV10, optB88-vdW and RPBE are single points on those structures. optB88-vdW is close kin to rev-vdW-DF2, so their agreement shows little. RPBE has no dispersion, so it binds large fragments too weakly, to the slab and to each other. A star marks what is adsorbed. Energies are electronic, with no zero-point energy unless they say so. PET-MAD ran with D3 dispersion. The slab is W24Si60, with its lowest 48 atoms held, in a cell of 1.24 nm² by 25 Å, with a dipole correction. Its k-mesh is 2×2 shifted for structures and 3×3 for energies, which are extrapolated from a Gaussian smearing of 0.2 eV. Each energy had a search for lower electronic states. rev-vdW-DF2's also tested for a magnet, and the other methods have spin only where it found one. In a bond or a structure the slab's atoms are marked (s) and the layer's (l), and z is from the slab's highest atom under the layer alone. Atoms count as bonded within 1.22 times the sum of their covalent radii plus 0.1 Å, and hollows of different stacking aren't told apart. Wavenumbers are with the slab held still, so by the reduced mass the stretch of a bond to one of its atoms is too low, by up to about half where that atom is much the lighter. The layer is held still too, so the stretch of a heavy atom's bond to one of its light atoms can be several times too low. The layer's copies are spectators, and whatever the equation names is added to them. Every structure has that same count, which stay whole on the slab but are arranged anew, and its energy is taken against the layer alone, as its own search arranged it, which needn't be the lowest way. What is added can squeeze the spectators into the rest of a small cell, which can cost more than on a wide face at this coverage. Only a metal atom that is added, bare or in a complex, may bond to spectators, and not if one of its ligands is their like. Any other bond to one counts as another species, and so as another step. Whether such a layer would form, or last at a process's temperature, isn't tested here. Each reactant and product is at its lowest found, in a cell of its own with the whole layer.", "the_layer_alone_in_rev-vdW-DF2": {"copies_by_their_bonds": {"C to 1 Si": 6}}, "search": "The learned potential PET-MAD began 18 scans and 40 guesses with the bonds half made, tried tops in 112 further arrangements of the spectators, and refined the lowest. DFT tried 3 of its lowest paths, and a lower one may exist. Moves between sites, of the spectators too, are taken to be faster than the step.", "known_errors": ["Against 15 barriers of small molecules on Ru, Rh, Ir and NiAl, derived from measurements (three are those of functionals that match molecular beams, one of them RPBE), the mean absolute error was 0.41 eV (46% of the mean size) in rev-vdW-DF2, 0.50 (55%) in r²SCAN+rVV10, 0.35 (39%) in optB88-vdW and 0.16 (18%) in RPBE. On average rev-vdW-DF2 put the 7 from the gas 0.56 eV (77%) too low, the 5 splittings on the surface 0.29 eV (31%) too low and the 3 recombinations 0.28 eV (22%) too high. In rev-vdW-DF2, 29 differences between them of over 0.2 eV (0.87 on average) were 58% off, and 86% had the right sign. So rev-vdW-DF2 missed our pass mark (0.2 eV and 25%, with differences under 50% off and 85% right in sign). RPBE met it. Trends between faces are barely tested. No measured case had a halogen, a precursor or a large ligand, or was on Mo or a silicide.", "That check is of clean faces. Among spectators only two values were checked, water's binding among O on Ru and CO's barrier to burning among O on Rh (with 0.44 of a layer, against the measured 0.5), and the mean absolute error was 0.18 eV (20% of the mean size) in rev-vdW-DF2, 0.33 (37%) in r²SCAN+rVV10, 0.18 (21%) in optB88-vdW and 0.27 (30%) in RPBE. These are too few for a pass.", "A lower arrangement may exist. A fragment that is no step's reactant has seldom had such a start.", "Of 161 random states and tops on covered faces, a search twice as long from another seed found one lower by over 0.1 eV for 29 (18%), by 1.12 eV at most, and only a higher one for 25. It found one for 1 of the 2 that had none.", "In 14 random cases with no spin in the narrower cells, VASP's r²SCAN+rVV10 gave the saddles' heights over their two ends within 0.008 eV of this program's on average (1.0% of their mean size), and 0.04 eV at worst."], "outcome": "The top is a saddle that was converged on DFT's forces, with a negative curvature along its mode. DFT relaxations from its two sides gave the structures before and after it. Those could stop at 0.05 eV/Å, so either may be a shelf and no true minimum.", "top_above_the_reactants_eV": {"covered": {"rev-vdW-DF2": 2.15, "r²SCAN+rVV10": 2.22, "optB88-vdW": 2.23, "RPBE": 2.65, "range": "0.50 eV, 22% of their mean size (0.08 eV without RPBE)"}, "clean": {"rev-vdW-DF2": 1.42, "r²SCAN+rVV10": 1.41, "optB88-vdW": 1.53, "RPBE": 1.57}}, "top_above_the_free_molecule_eV": {"covered": {"rev-vdW-DF2": 2.02, "r²SCAN+rVV10": 2.08, "optB88-vdW": 2.05, "RPBE": 2.75, "range": "0.73 eV, 33% of their mean size (0.06 eV without RPBE)", "signs": "agree"}, "clean": {"rev-vdW-DF2": 1.28, "r²SCAN+rVV10": 1.27, "optB88-vdW": 1.35, "RPBE": 1.64}}, "top_above_the_products_eV": {"covered": {"rev-vdW-DF2": 1.48, "r²SCAN+rVV10": 1.53, "optB88-vdW": 1.57, "RPBE": 1.49, "range": "0.09 eV, 6% of their mean size (0.09 eV without RPBE)"}, "clean": {"rev-vdW-DF2": 2.29, "r²SCAN+rVV10": 2.47, "optB88-vdW": 2.39, "RPBE": 2.33}}, "reaction_energy_eV": {"covered": {"rev-vdW-DF2": 0.67, "r²SCAN+rVV10": 0.69, "optB88-vdW": 0.66, "RPBE": 1.17, "range": "0.51 eV, 64% of their mean size (0.03 eV without RPBE)", "signs": "agree"}, "clean": {"rev-vdW-DF2": -0.87, "r²SCAN+rVV10": -1.06, "optB88-vdW": -0.86, "RPBE": -0.76}}, "rise_of_the_top_from_the_clean_face_eV": {"rev-vdW-DF2": 0.74, "r²SCAN+rVV10": 0.81, "optB88-vdW": 0.7, "RPBE": 1.11, "range": "0.41 eV, 49% of their mean size (0.11 eV without RPBE)", "signs": "agree"}, "rates": {"about": "By transition-state theory, at kT/h over the highest in free energy of the top and the two sides, with no tunnelling, diffusion or count of equivalent paths. Where two fragments meet, a constant is per site, and is to be multiplied by both coverages. The adsorbate's atoms vibrate harmonically on a rigid slab, with imaginary modes and those under 50 cm⁻¹ raised to that, which understates the entropy of what is loosely bound. They leave out the layer's own vibrations and the entropy of its arrangements.", "°C": [200, 300, 400], "forward": {"rev-vdW-DF2_zero_point_change_to_the_top_eV": -0.13, "rev-vdW-DF2_prefactor_over_the_top_at_300_°C_per_s": "3.0e+10", "log10_rate_constant_per_s": {"rev-vdW-DF2": [-10.9, -7.2, -4.6], "r²SCAN+rVV10": [-11.7, -7.8, -5.1], "optB88-vdW": [-11.8, -8.0, -5.3], "RPBE": [-16.3, -11.7, -8.4], "range": [5.4, 4.5, 3.8], "range_without_RPBE": [0.9, 0.8, 0.7]}}, "backward": {"rev-vdW-DF2_zero_point_change_to_the_top_eV": -0.07, "rev-vdW-DF2_prefactor_over_the_top_at_300_°C_per_s": "1.4e+13", "log10_rate_constant_per_s": {"rev-vdW-DF2": [-1.9, 0.7, 2.6], "r²SCAN+rVV10": [-2.5, 0.3, 2.3], "optB88-vdW": [-2.9, -0.1, 2.0], "RPBE": [-2.0, 0.7, 2.6], "range": [1.0, 0.8, 0.6], "range_without_RPBE": [1.0, 0.8, 0.6]}}, "from_the_gas": {"about": "Of an ideal gas that is trapped at every collision, and then either leaves or takes this step, on 15 sites a nm². It assumes a free way to where the path begins, which may be a ready hole in the layer, so the real chance may be orders of magnitude lower.", "collisions_per_site_and_s_at_10_Pa": [20000.0, 18000.0, 17000.0], "log10_chance_per_collision_if_the_way_in_is_free": {"rev-vdW-DF2": [-23.0, -19.3, -16.7], "r²SCAN+rVV10": [-23.6, -19.8, -17.1], "optB88-vdW": [-23.4, -19.6, -17.0], "RPBE": [-30.8, -25.8, -22.2], "range": [7.8, 6.5, 5.5], "range_without_RPBE": [0.6, 0.5, 0.4]}}}, "in_rev-vdW-DF2": {"apart": {"CH4*": "it lies clear of the slab", "CH3*": "C to 1 Si", "H*": "H to 1 W"}, "along_the_path": {"before": {"eV_against_the_top_on_the_structures_mesh": -2.13, "parting_C1–H2_Å": 1.1, "bonded": "it lies clear of the slab"}, "top": {"eV_against_the_top_on_the_structures_mesh": 0.0, "parting_C1–H2_Å": 1.5, "bonded": "C to 1 Si; H to 1 Si"}, "after": {"eV_against_the_top_on_the_structures_mesh": -1.49, "parting_C1–H2_Å": 2.77, "bonded": "C to 1 Si; H to 1 W"}}, "at_the_top": {"bonds_to_the_slab_Å": {"C1–Si(s)": [2.23], "H2–Si(s)": [1.75]}, "own_bonds_Å": {"C1–H3": 1.09, "C1–H4": 1.1, "C1–H5": 1.1}, "bader_charge_e": -0.42, "bader_charges_e": {"C1": -0.38, "H2": -0.11, "H3": 0.02, "H4": 0.02, "H5": 0.03}, "work_function_eV": {"the_layer_alone": 4.12, "with_it": 4.08}, "wavenumbers_cm-1": "1392i 109 217 252 346 524 730 913 1092 1327 1381 1430 2955 3028 3093", "to_the_nearest_spectators_Å": ["H3–H(l) 2.03", "H4–H(l) 2.12", "H4–H(l) 2.39"], "structure_Å": "C1 0.00 0.00 1.65; H2 -0.77 0.52 0.48; H3 -0.32 -1.04 1.63; H4 -0.67 0.61 2.27; H5 1.00 0.07 2.10; Si(s) 0.74 0.51 -0.39; H(l) -0.47 -2.93 2.38; H(l) -0.73 2.72 2.34; H(l) -2.65 -0.74 2.37"}}, "run_times": ["a search for a fragment's layers with the learned potential PET-MAD (156 atoms): 7,983 s on 16 vCPUs (AMD EPYC).", "anneals by molecular dynamics, and relaxations with a learned potential, and not DFT (108 atoms): 103 s on one shared H100.", "relaxations with a learned potential, and not DFT (108 atoms): 1 s on one shared H100.", "rev-vdW-DF2 relaxation of a slab in our DFT code, 2 runs (108 atoms): 119 to 211 s each on 16 vCPUs (AMD EPYC, Intel Xeon).", "rev-vdW-DF2 single point on a slab in our DFT code, with a search for lower electronic states, 3 runs (108 to 113 atoms): 27 to 310 s each on 16 vCPUs (AMD EPYC, Intel Xeon).", "a search for a fragment's poses with the learned potential PET-MAD (89 atoms): 132 s on 16 vCPUs (AMD EPYC).", "a search for a step's saddles with the learned potential PET-MAD, 2 runs (89 to 113 atoms): 1,151 to 2,472 s each on 16 vCPUs (AMD EPYC).", "a search for a fragment's poses among spectators with the learned potential PET-MAD (113 atoms): 365 s on 16 vCPUs (AMD EPYC).", "rev-vdW-DF2 search for a saddle and its ends in our DFT code, with the learned potential PET-MAD choosing the steps (113 atoms): 1,072 s on 16 vCPUs (Intel Xeon).", "r²SCAN+rVV10 single point on a slab in our DFT code, with a search for lower electronic states, 2 runs (108 to 113 atoms): 159 to 169 s each on 16 vCPUs (AMD EPYC, Intel Xeon).", "optB88-vdW single point on a slab in our DFT code, with a search for lower electronic states, 2 runs (108 to 113 atoms): 63 s each on 16 vCPUs (AMD EPYC, Intel Xeon).", "RPBE single point on a slab in our DFT code, with a search for lower electronic states, 2 runs (108 to 113 atoms): 45 to 75 s each on 16 vCPUs (AMD EPYC, Intel Xeon).", "rev-vdW-DF2 force constants of an adsorbate by finite differences in our DFT code (113 atoms): 524 s on 16 vCPUs (AMD EPYC)."]}